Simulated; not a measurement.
{"formula": "K2TiO2Se", "space_group": "C2/c", "property": "band gap", "method": {"name": "HSE06, without phonons or spin–orbit coupling, but for the values that name the coupling", "program": "dft", "known_error": "In our tests on 25 oxides of early transition metals to which it gave 2 to 4 eV, HSE06 missed the measured gap, mostly an edge of absorption, by 0.4 eV on average, and was usually too wide."}, "notes": ["HSE06's band edges were sought on its k-mesh, at points where the ground state's bands lie at or near their edges, and where its own levels pointed to a narrower gap. So a place that symmetry doesn't fix is usually taken from those bands, and is only rough.", "Coordinates of k are in the reciprocal axes of the conventional cell."], "values": {"band_gap_eV": 3.31, "gap_type": "indirect", "valence_top_at": "Γ", "conduction_bottom_at": "near k = (0.56, 0, −0.27)", "least_direct_gap_eV": 3.46, "least_direct_gap_at": "near k = (0.9, 0, −0.2)", "band_gap_with_spin_orbit_eV": 3.29}, "structure": {"cell": {"a": 10.254, "b": 8.786, "c": 5.478, "beta": 90.45}, "sites": [["K", "8f", 0.1793, 0.1556, 0.2609], ["Ti", "4e", 0, 0.5537, 0.25], ["O", "8f", 0.1181, 0.4657, 0.4652], ["Se", "4e", 0, 0.8328, 0.25]], "relaxed_in": "r²SCAN", "starting_structure": "a calculated one from the Open Quantum Materials Database"}, "ground_state": {"method": "r²SCAN", "program": "dft", "energy_above_hull_meV_per_atom": 20, "band_gap_eV": 2.47, "magnetic_order": "none"}, "notes_on_the_results": {"notes": ["The gap with spin–orbit coupling is HSE06's, less the 0.02 eV that the coupling takes from the gap in r²SCAN on this structure."]}, "run_times": {"this_property": ["HSE06 single point with band energies (12 atoms, 50 k-points, bands at 6 k-points): 25 s on 16 vCPUs (Intel Xeon).", "r²SCAN+SOC single point with band energies (12 atoms, 48 k-points, with a search for the band edges over many further k-points): 9 s on 16 vCPUs (Intel Xeon).", "Together these used 9.1 vCPU-minutes.", "Of these, the runs added for a study of the band edges with spin–orbit coupling (methods run: r²SCAN+SOC) used 2.4 vCPU-minutes.", "A calculation may also rest on runs that weren't added for it."]}}